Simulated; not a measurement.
{"formula": "Cu2CdSiSeS3", "space_group": "Cm", "property": "point defect", "of": {"defect": "F on Se's site"}, "method": {"name": "HSE06 supercell at one k-point, with the atoms held where r²SCAN left them after a search in PBEsol, and corrected for its size", "program": "VASP 6.6.1, with our DFT code for the band gap and the permittivities, and pydefect 0.10.1 for the correction"}, "notes": ["Charges from +1 to −3 were calculated, in a supercell of 48 atoms whose images lie 10.1 Å apart. There, at one mean-value k-point, away from Γ, VASP relaxed 22 defect structures with PBEsol, and then, with r²SCAN, the best at each charge that the defect held. A relaxation stops, often at its first step in the second functional, once it is predicted to gain under 4 meV more in the first or 8 meV in the second, and that gain is counted. One that runs out of steps may have up to 50 meV left. The size correction (after Kumagai and Oba) uses a static permittivity of 9.2 to 10.3 by axis.", "Only the nearest neighbours are listed, so longer bonds may be left out.", "The remaining notes are on the crystal's structure and ground state.", "r²SCAN puts Cu's and Ag's filled d levels too high, so such a compound's gap is typically 0.6 to 1.1 eV too narrow, and can close."], "caution": "Some of these results are doubtful; see the notes after them.", "values": {"host_band_gap_eV": 2.09, "stable_charges": [1, -1], "further_charges_may_be_stable": true, "transition_levels": [{"charges": "+1/-1", "above_valence_band_eV": 1.99, "below_conduction_band_eV": 0.1}]}, "structure": {"cell": {"a": 7.823, "b": 7.805, "c": 6.473, "beta": 126.49}, "sites": [["Cu", "4b", 0, 0.2357, 0], ["Cd", "2a", 0.4908, 0, 0.4784], ["Si", "2a", 0.9813, 0, 0.4806], ["Se", "2a", 0.3443, 0, 0.7537], ["S", "2a", 0.8945, 0, 0.7394], ["S", "4b", 0.3595, 0.2823, 0.2265]], "relaxed_in": "r²SCAN", "starting_structure": "a calculated one from the Open Quantum Materials Database"}, "ground_state": {"method": "r²SCAN", "program": "our DFT code", "energy_above_hull_meV_per_atom": 14, "magnetic_order": "none"}, "notes_on_the_results": {"notes": ["VASP then ran HSE06 on three of the defect's structures and on the perfect cell, with the atoms held. Those are the states that were stable in r²SCAN or might become so, and the hybrid hasn't tested any other charge. The valence-band top is the perfect cell's highest level, moved by r²SCAN's step from its k-point to the true top, and the gap of 2.1 eV is HSE06's by our DFT code.", "As the Fermi level rises through the gap, the defect's charge goes from +1 to −1. (+1/−1) lies 1.99 eV above the valence-band top and 0.10 eV below the conduction-band bottom. It takes more than one electron at once, but there the charge 0 lies 0.07 eV higher by a hydrogen-like estimate, so near that a negative U isn't shown.", "Counting from the valence-band top, the study from r²SCAN's energies, in the same gap, has (+1/−1) at 1.88 eV.", "At a charge of +1, it has 1 Si at 1.62 Å, where Se had 1 Si at 2.28 Å, 2 Cu at 2.44 Å and 1 Cd at 2.63 Å (of which 2 Cu are now 3.35 to 3.43 Å away and 1 Cd is now 3.23 Å away), and lies 0.8 Å off the site. At a charge of −1, it has 1 Si at 1.71 Å and 1 Cu at 2.41 Å, where Se had 1 Si at 2.28 Å, 2 Cu at 2.44 Å and 1 Cd at 2.63 Å (of which 1 Cu is now 4.26 Å away and 1 Cd is now 2.94 Å away), and lies 1.7 Å off the site, and one Cd atom has moved 1.3 Å towards the defect's site.", "The level (+1/−1) lies so near the conduction-band bottom that the charge −1 may not be stable."], "on_the_method": {"known_error": "Twenty donors' levels were 0.13 eV from measured ones on average, but the eight deeper than 0.1 eV were 0.3 off and the worst 1.2."}}, "run_times": {"this_property": ["Our DFT code, r²SCAN single point (8 atoms, 60 k-points): 7 s on 4 vCPUs (AMD EPYC 9R45).", "Our DFT code, HSE06 single point with band energies (8 atoms, 100 k-points, bands at 3 k-points): 95 s on 16 vCPUs (AMD EPYC).", "Our DFT code, r²SCAN single point with band energies (8 atoms, 128 k-points, bands at 4 k-points): 14 s on 4 vCPUs (AMD EPYC).", "Our DFT code, r²SCAN DFPT Γ-point phonons, permittivity and Born charges with their ground state (8 atoms, 128 k-points, further k-points of its own for the field's response): 3.9 min on 16 vCPUs (Intel Xeon).", "pydefect, finite-size charge corrections, 29 runs: 1 to 3 s each on 4 vCPUs, summing to 62 s.", "Its runs, timed or not, include those on the perfect crystal, and the semilocal search for the defect's structures."]}}